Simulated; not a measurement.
{"formula": "Ti4Al", "space_group": "Imma", "property": "orbital make-up of the electronic states", "method": {"name": "r²SCAN, with Löwdin's projections of the states", "program": "our DFT code", "known_error": "In our tests on 61 crystals, our DFT code and VASP agreed within 0.05 eV on a centre and 1 point on a share nine times in ten, but another choice of orbitals often changes a share by 10 to 60% of itself, and typically moves a centre by 0.1 eV, or by 0.3 for an early metal's d and 0.7 for a metal's p."}, "notes": ["Our DFT code projects the states on free atoms' orbitals, made orthogonal by Löwdin's method, and our own script averages over energy, so counts and shares are approximate.", "A shell's centre is the mean energy of the middle 80% of its filled states, over all its element's atoms, and its marks are the means around their 10% and 90% points. Its count includes its share of the bonds, so a formally empty shell has one too.", "Energies are from the Fermi level, and states are counted down to −17 eV. A shell may have gaps between its marks, so its centre is a mean and needn't be a level. Weight in a distant band can pull a mark far out, and the centre too.", "Densities of states are of both spins, and are converged to about 5%, except beside narrow peaks and in dips. Those at the Fermi level are averaged over about 0.1 eV, so beside a steep edge they take in its tail.", "The rest of the states lies in shells that aren't named, such as most elements' outer s, or in no orbital, as between the atoms. Most metals' empty p shells aren't projected on, so their neighbours' counts and shares take in part of that weight.", "The remaining notes are on the crystal's structure and ground state.", "r²SCAN can give a metal moments that are too large, or that the real one lacks, and can choose the wrong order."], "structure": {"cell": {"a": 4.501, "b": 5.559, "c": 13.465}, "sites": [["Ti", "4a", 0, 0, 0], ["Ti", "4e", 0, 0.25, 0.3972], ["Ti", "8h", 0, 0.0003, 0.1998], ["Al", "4e", 0, 0.25, 0.6106]], "relaxed_in": "r²SCAN", "starting_structure": "a calculated one from the Alexandria database"}, "values": {"filled_shells": {"Ti 3d": {"electrons_per_atom": 3.0, "centre_eV": -1.23, "lower_mark_eV": -2.8, "upper_mark_eV": -0.3}, "Al 3p": {"electrons_per_atom": 2.7, "centre_eV": -2.29, "lower_mark_eV": -4.1, "upper_mark_eV": -0.8}}, "states_at_the_fermi_level_per_eV_per_atom": 0.64, "mean_states_per_eV_per_atom_in_ranges_from_the_fermi_level": {"−1.5 to 0 eV": 1.15, "−0.3 to 0 eV": 0.93, "0 to 0.3 eV": 0.65, "0 to 1.5 eV": 0.98}, "shares_at_the_fermi_level_percent": {"Ti 3d": 86, "Al 3p": 5, "the rest": 8}, "states_at_the_fermi_level_per_eV_per_atom_of_its_element": {"Ti 3d": 0.69, "Al 3p": 0.16}}, "ground_state": {"method": "r²SCAN", "program": "our DFT code", "energy_above_hull_meV_per_atom": 47, "magnetic_order": "antiferromagnetic"}, "notes_on_the_results": {"notes": ["Within 1.5 eV of the Fermi level the density of states, per eV and atom and averaged over about 0.1 eV, is highest (1.55) at −0.45 eV. It stays above half of that from −2.12 to −0.08 eV, which reaches beyond those 1.5 eV. Within 1.5 eV of the Fermi level it is lowest (0.57) at +0.10 eV."]}, "run_times": {"this_property": ["Our DFT code, r²SCAN single point with density of states (20 atoms, 168 k-points, 900-point k-mesh for the density of states, spin-polarised): 4.0 min on 16 vCPUs (Intel Xeon)."]}}